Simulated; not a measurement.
{"series": "Guests put into the same voids of amorphous TaC, in which only the guest changes", "guest": "P", "host": "amorphous TaC", "what": "One extra P atom, put in turn into each cell's roomiest void and the roomiest that lies 4.5 Å or more from that, and the lowest way that was found out of the place in which it comes to rest. That can be the site of a host atom, which it has pushed away. These are single hops, often uphill or with neighbours moving too, and not a path across the film.", "method": "Plane-wave PAW DFT in our DFT code, in neutral cells at the host's own lattice, with a Gaussian smearing of 0.1 eV and no vibrational terms. r²SCAN relaxed the atoms to about 0.025 eV/Å, and ran climbing-image elastic bands to 0.06, at the one k-point (¼, ¼, ¼) and without the program's default test that a top has only one unstable direction. Its energies are single points with a search for lower electronic states, on a shifted 2×2×2 mesh, with a smooth cutoff centred on 510 eV, and are extrapolated to no smearing. PBEsol and RPBE have the same structures, scaled to the host's volume in that functional, with no relaxation or search of their own, so a very low barrier can come out negative. They start from r²SCAN's state, or for a foreign guest from V to Ni afresh, with a moment on it.", "search": "The learned potential PET-MAD-S 1.6 let the guest fall, up to six times, to any lower state that it found within 2 Å or behind a barrier under 0.3 eV. It then pulled it in up to 16 directions until it rested in a well 2 Å or more away, and relaxed up to six of those paths. r²SCAN ran up to four of the lowest. From r²SCAN's start, another learned potential then made bands to up to 32 points around the guest, and r²SCAN ran up to three of the lowest. Where r²SCAN met a lower start, both searches proposed again from there, for up to six rounds in all. r²SCAN's lowest band from the last start that moves the guest 1.8 Å or more is given, with any that ends in a well preferred.", "definitions": "The solution energy is the cell's with the guest, less the host's and that of an atom of the guest's element. Where the host relaxed to a lower state once the guest was taken out, that state is the reference (host_settled_by_eV). The barrier is the path's top over its start, and the top over the element is the sum of those two. Any settling of the glass along the path counts in its top and end. An element's reference is its crystal, relaxed in each functional: black P, which swells by over 30% in RPBE. A rate is (kT/h) exp(−barrier/kT), with that prefactor assumed, for a guest that is already at the start. It ignores the hop back, and so is no rate of diffusion. Neighbours lie within 0.45 Å of the sum of the two covalent radii. Charges and volumes are Bader's, and are null where the program warned of unstable basins at or beside the guest, and for Be, whose charges proved erratic. Moments are Hirshfeld's, and in a host that is otherwise no magnet a small one on the cell alone may be an artefact. atoms_near lists those within 3.6 Å of the guest, by their x, y and z from it in Å. band is at the one k-point, and gives each image's distance of the guest from its start in Å, and its energy in eV. Of the other bands, an unfinished one was usually stopped as too high, so its top is no saddle, and one to no well ends under 0.05 eV below its top. band's_warnings are the program's own codes. estimated_change_at_a_relaxed_volume_eV comes from the pressures and the bulk modulus, and isn't included in any value.", "lab_check": "This missed its check. It rests on three loose measurements of Cu's activation energy, with a mark of 25% on average. The last probably includes the energy of solution, and our mean top over the element is 58% under it. We found no value that we could use for amorphous Ta–N, Ta–Si–N, Ti–Si–N, W–N or a carbide. In 32 scored cases in metallic glasses the same barrier was on average 53% off, and too low in all. So these single hops' barriers and rates shouldn't be taken for those of long-range diffusion. No solution energy was checked.", "known_errors": "Sites differ, so in nitrides and carbides a case's mean solution energy has a standard error of about 0.24 eV (34% of its typical size), and its mean barrier one of 0.23 eV (18%). In other hosts those are 0.16 eV (26%) and 0.18 eV (16%). A missed path leaves a barrier too high, and a missed site leaves a solution energy too high and usually its barrier too low. A settling of the glass that no run exposed counts as binding, and leaves a solution energy too low. The later rounds of the search lowered the first round's top by over 0.1 eV in 161 of 791 voids. In 5% of hops the motion across the top is chiefly the host's, so the barrier of the guest's own step may differ. In 15 cases, a search twice as hard from another seed moved 90 solution energies by a mean of 0.24 eV (31% of their mean size): 22 down and 14 up by over 0.1 eV, and at worst by 2.0. It moved 88 barriers by a mean of 0.29 eV (22% of their mean size): 22 down and 24 up by over 0.1 eV, and at worst by 2.5. It moved those 15 cases' mean barriers by a mean of 0.16 eV (12% of their mean size). Going from the one k-point to the mesh moved 1309 barriers of voids and vacancies by a mean of 0.05 eV (5% of their mean size), and a 3×3×3 mesh then moved 16 voids' barriers by a mean of 0.02 eV (1% of their mean size). VASP's r²SCAN, on the same structures, differed from 23 barriers by a mean of 0.005 eV (0.5% of their mean size). The test of a top's order left 13 voids' barriers unchanged, 12 of them in metallic glasses. Three more, in trial cells of nitrides, gave no comparison, as the repeat found a lower start. No larger cell was tried.", "the_host": {"cells": "3 periodic cells with no surface, chosen from four or five for a low energy and no strong Bragg peak, though so small a cell can be partly ordered or demixed. Learned potentials quenched them from the melt (NEP89, under 1 GPa, at about 800 K/ps; PET-MAD-S 1.6 at about 400 K/ps). The learned PET-MAD-S 1.6 annealed each briefly and kept whichever of 440 or more local disturbances, swaps of unlike atoms among them, lowered it, and r²SCAN relaxed it to about zero stress. Such a glass can still settle further, and a deposited film can be more porous, less pure or crystalline.", "atoms_in_a_cell": {"C": 56, "Ta": 56}, "in_r²SCAN_without_spin": {"density_g_cm3": 13.17, "one_cell's_rough_bulk_modulus_GPa": 240, "states_at_the_Fermi_level_per_eV_and_atom": 0.29, "mean_Bader_charges_e": {"C": -1.66, "Ta": 1.66}}}, "over_the_voids": {"solution_energy_eV": {"count": 6, "r²SCAN's_range": [1.35], "r²SCAN's_standard_error": 0.35, "methods'_agreement_beyond_0.05_eV": {"on_each_member's_sign": {"agree": 6, "disagree": 0}, "on_each_pair's_order": {"agree": 11, "disagree": 2, "too_close_to_tell": 2}}}, "barrier_eV": {"count": 6, "r²SCAN's_range": [0.67, 2.95], "r²SCAN's_standard_error": 0.32, "methods'_agreement_beyond_0.05_eV": {"on_each_member's_sign": {"agree": 6, "disagree": 0}, "on_each_pair's_order": {"agree": 13, "disagree": 2}}}, "top_over_the_element_eV": {"count": 6, "r²SCAN's_range": [2.45], "r²SCAN's_standard_error": 0.37, "methods'_agreement_beyond_0.05_eV": {"on_each_member's_sign": {"agree": 6, "disagree": 0}, "on_each_pair's_order": {"agree": 13, "disagree": 1, "too_close_to_tell": 1}}}}, "voids": [{"cell": 1, "doubts": ["Some of these results are doubtful; see the notes after them."], "solution_energy_eV": {"PBEsol": -0.89, "RPBE": -0.51}, "barrier_eV": {"r²SCAN": 1.03, "PBEsol": 1.15, "RPBE": 0.93}, "top_over_the_element_eV": {"PBEsol": 0.26, "RPBE": 0.42}, "end_over_start_eV": {"r²SCAN": 0.29, "PBEsol": 0.59, "RPBE": 0.36}, "log10_of_the_hop's_rate_per_s": {"100 °C": {"r²SCAN": -1.0, "PBEsol": -2.7, "RPBE": 0.3, "spread": 3.0}, "400 °C": {"r²SCAN": 5.4, "PBEsol": 4.5, "RPBE": 6.2, "spread": 1.7}}, "host_settled_by_eV": {"r²SCAN": 0.82}, "in_r²SCAN": {"start's_distance_from_the_void_Å": 0.8, "at_the_start": {"neighbours": {"Ta": {"count": 6, "shortest_Å": 2.41, "mean_Å": 2.68}}, "charge_e": -1.23, "volume_Å³": 20.0, "moment_μB": 0.0}, "host_atoms_displaced_over_1_Å_at_the_start": {"C": 2}, "rise_in_the_cell's_pressure_on_insertion_GPa": 1.16, "estimated_change_at_a_relaxed_volume_eV": {"solution_energy": -0.07, "barrier": -0.13}, "at_the_top": {"neighbours": {"Ta": {"count": 5, "shortest_Å": 2.48, "mean_Å": 2.56}}, "charge_e": -1.16, "volume_Å³": 19.9, "moment_μB": 0.0}, "moving_most_across_the_top": "the guest", "at_the_end": {"neighbours": {"Ta": {"count": 6, "shortest_Å": 2.41, "mean_Å": 2.62}}, "charge_e": -1.21, "volume_Å³": 19.1, "moment_μB": 0.0}, "jump_Å": 4.17, "neighbours_left_behind": 5, "other_atoms_that_moved_over_1_Å": [], "band": [[0.0, 0.0], [0.5, 0.2], [1.1, 0.5], [1.7, 0.4], [1.7, 0.39], [2.0, 0.88], [2.7], [3.5, 0.59], [3.9, 0.6], [4.1, 0.58], [4.2, 0.56]], "other_bands'_tops_eV": ["1.73 (unfinished)", "2.50 (unfinished)", "3.86 (unfinished)"], "moved_with_spin": false, "rise_in_the_cell's_pressure_from_start_to_top_GPa": 1.32}, "notes_on_the_results": {"doubts": ["The host settled by 0.8 eV around this guest, so its cell is no longer quite the one that other guests met."]}}, {"cell": 1, "doubts": ["Some of these results are doubtful; see the notes after them."], "solution_energy_eV": {"PBEsol": -0.71, "RPBE": -0.36}, "barrier_eV": {"r²SCAN": 1.18, "PBEsol": 0.79, "RPBE": 1.01}, "top_over_the_element_eV": {"PBEsol": 0.08, "RPBE": 0.65}, "end_over_start_eV": {"r²SCAN": 0.73, "PBEsol": 0.38, "RPBE": 0.61}, "log10_of_the_hop's_rate_per_s": {"100 °C": {"r²SCAN": -3.0, "PBEsol": 2.3, "RPBE": -0.8, "spread": 5.3}, "400 °C": {"r²SCAN": 4.3, "PBEsol": 7.2, "RPBE": 5.6, "spread": 2.9}}, "host_settled_by_eV": {"r²SCAN": 0.5}, "in_r²SCAN": {"start's_distance_from_the_void_Å": 0.9, "at_the_start": {"neighbours": {"Ta": {"count": 5, "shortest_Å": 2.48, "mean_Å": 2.55}}, "charge_e": -1.01, "volume_Å³": 17.8, "moment_μB": 0.0}, "host_atoms_displaced_over_1_Å_at_the_start": {"C": 2, "Ta": 1}, "rise_in_the_cell's_pressure_on_insertion_GPa": 1.47, "estimated_change_at_a_relaxed_volume_eV": {"solution_energy": 0.05, "barrier": 0.0}, "at_the_top": {"neighbours": {"C": {"count": 2, "shortest_Å": 1.82, "mean_Å": 1.94}, "Ta": {"count": 4, "shortest_Å": 2.47, "mean_Å": 2.62}}, "charge_e": 0.07, "volume_Å³": 14.9, "moment_μB": 0.0}, "moving_most_across_the_top": "the guest", "at_the_end": {"neighbours": {"C": {"count": 3, "shortest_Å": 1.72, "mean_Å": 1.78}, "Ta": {"count": 5, "shortest_Å": 2.39, "mean_Å": 2.83}}, "charge_e": 1.64, "volume_Å³": 9.0, "moment_μB": 0.0}, "jump_Å": 2.64, "neighbours_left_behind": 4, "other_atoms_that_moved_over_1_Å": [], "band": [[0.0, 0.0], [0.0, 0.02], [0.2, 0.34], [0.6, 0.6], [1.1, 1.2], [1.6, 1.03], [1.9, 1.1], [2.0, 1.02], [2.6, 0.74]], "other_bands'_tops_eV": ["1.20", "2.24", "2.77 (unfinished)", "3.14 (unfinished)"], "moved_with_spin": false, "rise_in_the_cell's_pressure_from_start_to_top_GPa": -0.39}, "notes_on_the_results": {"doubts": ["The host settled by 0.5 eV around this guest, so its cell is no longer quite the one that other guests met."]}}, {"cell": 2, "solution_energy_eV": {"r²SCAN": 1.35, "PBEsol": 0.87, "RPBE": 1.35}, "barrier_eV": {"r²SCAN": 0.67, "PBEsol": 0.87, "RPBE": 0.68}, "top_over_the_element_eV": {"r²SCAN": 2.02, "PBEsol": 1.73, "RPBE": 2.03}, "end_over_start_eV": {"r²SCAN": 0.11, "PBEsol": 0.02, "RPBE": 0.06}, "log10_of_the_hop's_rate_per_s": {"100 °C": {"r²SCAN": 3.9, "PBEsol": 1.2, "RPBE": 3.8, "spread": 2.7}, "400 °C": {"r²SCAN": 8.2, "PBEsol": 6.7, "RPBE": 8.1, "spread": 1.5}}, "in_r²SCAN": {"start's_distance_from_the_void_Å": 1.2, "at_the_start": {"neighbours": {"C": {"count": 1, "shortest_Å": 1.82, "mean_Å": 1.82}, "Ta": {"count": 7, "shortest_Å": 2.5, "mean_Å": 2.66}}, "charge_e": -0.27, "volume_Å³": 13.4, "moment_μB": 0.0}, "host_atoms_displaced_over_1_Å_at_the_start": {}, "rise_in_the_cell's_pressure_on_insertion_GPa": 1.43, "estimated_change_at_a_relaxed_volume_eV": {"solution_energy": -0.03, "barrier": -0.07}, "at_the_top": {"neighbours": {"C": {"count": 1, "shortest_Å": 1.75, "mean_Å": 1.75}, "Ta": {"count": 4, "shortest_Å": 2.35, "mean_Å": 2.52}}, "charge_e": 0.0, "volume_Å³": 15.0, "moment_μB": 0.0}, "moving_most_across_the_top": "the guest", "at_the_end": {"neighbours": {"C": {"count": 2, "shortest_Å": 1.77, "mean_Å": 1.81}, "Ta": {"count": 5, "shortest_Å": 2.52, "mean_Å": 2.67}}, "charge_e": 0.57, "volume_Å³": 12.8, "moment_μB": 0.0}, "jump_Å": 2.57, "neighbours_left_behind": 4, "other_atoms_that_moved_over_1_Å": [], "band": [[0.0, 0.0], [0.5, 0.47], [0.8, 0.47], [1.0, 0.71], [1.5, 0.59], [2.1, 0.29], [2.5, 0.1], [2.6, 0.23], [2.6, 0.13]], "band's_warnings": ["neb_end_point"], "other_bands'_tops_eV": ["0.85", "2.08 (unfinished)", "1.86 (unfinished)"], "moved_with_spin": false, "rise_in_the_cell's_pressure_from_start_to_top_GPa": 1.05}}, {"cell": 2, "barrier_eV": {"RPBE": 1.39}, "end_over_start_eV": {"PBEsol": 1.25, "RPBE": 1.09}, "log10_of_the_hop's_rate_per_s": {"100 °C": {"r²SCAN": -7.6, "PBEsol": -7.6, "RPBE": -5.9, "spread": 1.7}, "400 °C": {"r²SCAN": 1.8, "PBEsol": 1.8, "RPBE": 2.7, "spread": 0.9}}, "in_r²SCAN": {"start's_distance_from_the_void_Å": 3.3, "at_the_start": {"neighbours": {"C": {"count": 2, "shortest_Å": 1.71, "mean_Å": 1.75}, "Ta": {"count": 7, "shortest_Å": 2.47, "mean_Å": 2.76}}, "charge_e": 0.78, "volume_Å³": 11.0, "moment_μB": 0.0}, "host_atoms_displaced_over_1_Å_at_the_start": {"C": 1}, "rise_in_the_cell's_pressure_on_insertion_GPa": 1.17, "estimated_change_at_a_relaxed_volume_eV": {"solution_energy": -0.02, "barrier": -0.08}, "at_the_top": {"neighbours": {"C": {"count": 1, "shortest_Å": 1.8, "mean_Å": 1.8}, "Ta": {"count": 5, "shortest_Å": 2.34, "mean_Å": 2.64}}, "charge_e": -0.13, "volume_Å³": 16.9, "moment_μB": 0.0}, "moving_most_across_the_top": "the guest", "at_the_end": {"neighbours": {"C": {"count": 1, "shortest_Å": 1.82, "mean_Å": 1.82}, "Ta": {"count": 5, "shortest_Å": 2.4, "mean_Å": 2.61}}, "charge_e": -0.26, "volume_Å³": 16.4, "moment_μB": 0.0}, "jump_Å": 2.18, "neighbours_left_behind": 5, "other_atoms_that_moved_over_1_Å": ["C 1.3", "C 1.2"], "band": [[0.0, 0.0], [0.6, 0.13], [0.8, 0.51], [0.9, 0.95], [1.0, 0.95], [1.2], [1.8], [2.2, 1.4]], "other_bands'_tops_eV": ["1.90", "2.10 (unfinished)"], "proposed_paths_that_gave_no_band": 1, "moved_with_spin": false, "rise_in_the_cell's_pressure_from_start_to_top_GPa": 1.29}}, {"cell": 3, "solution_energy_eV": {"r²SCAN": -0.22, "PBEsol": -0.93, "RPBE": -0.18}, "barrier_eV": {"r²SCAN": 1.67, "PBEsol": 1.86, "RPBE": 1.49}, "top_over_the_element_eV": {"r²SCAN": 1.46, "PBEsol": 0.93, "RPBE": 1.31}, "end_over_start_eV": {"r²SCAN": 1.02, "PBEsol": 1.42, "RPBE": 0.95}, "log10_of_the_hop's_rate_per_s": {"100 °C": {"r²SCAN": -9.7, "PBEsol": -12.2, "RPBE": -7.2, "spread": 5.0}, "400 °C": {"r²SCAN": 0.6, "PBEsol": -0.8, "RPBE": 2.0, "spread": 2.8}}, "in_r²SCAN": {"start's_distance_from_the_void_Å": 1.4, "at_the_start": {"neighbours": {"C": {"count": 2, "shortest_Å": 1.8, "mean_Å": 1.81}, "Ta": {"count": 4, "shortest_Å": 2.48, "mean_Å": 2.79}}, "charge_e": 0.67, "volume_Å³": 13.9, "moment_μB": 0.0}, "host_atoms_displaced_over_1_Å_at_the_start": {"C": 1, "Ta": 1}, "rise_in_the_cell's_pressure_on_insertion_GPa": 0.33, "estimated_change_at_a_relaxed_volume_eV": {"solution_energy": 0.0, "barrier": -0.07}, "at_the_top": {"neighbours": {"C": {"count": 2, "shortest_Å": 1.84, "mean_Å": 1.86}, "Ta": {"count": 4, "shortest_Å": 2.55, "mean_Å": 2.63}}, "charge_e": 0.1, "volume_Å³": 15.4, "moment_μB": 0.0}, "moving_most_across_the_top": "the guest", "at_the_end": {"neighbours": {"C": {"count": 1, "shortest_Å": 1.8, "mean_Å": 1.8}, "Ta": {"count": 5, "shortest_Å": 2.42, "mean_Å": 2.65}}, "charge_e": -0.35, "volume_Å³": 15.3, "moment_μB": 0.0}, "jump_Å": 2.54, "neighbours_left_behind": 2, "other_atoms_that_moved_over_1_Å": ["Ta 1.5", "Ta 1.2", "C 1.0"], "band": [[0.0, 0.0], [0.0, 0.09], [0.1, 0.23], [0.3, 0.53], [1.0, 1.07], [1.1, 1.49], [1.5, 1.6], [1.8, 1.46], [2.1, 1.0], [2.5, 0.78]], "other_bands'_tops_eV": ["1.73 (unfinished)", "2.05 (unfinished)", "3.41 (unfinished)", "3.44 (unfinished)"], "moved_with_spin": false, "rise_in_the_cell's_pressure_from_start_to_top_GPa": 1.59}}, {"cell": 3, "solution_energy_eV": {"r²SCAN": -0.5, "PBEsol": -0.69, "RPBE": -0.4}, "barrier_eV": {"r²SCAN": 2.95, "PBEsol": 2.86, "RPBE": 2.77}, "top_over_the_element_eV": {"r²SCAN": 2.45, "PBEsol": 2.18, "RPBE": 2.37}, "end_over_start_eV": {"r²SCAN": 2.8, "PBEsol": 2.66, "RPBE": 2.58}, "log10_of_the_hop's_rate_per_s": {"100 °C": {"r²SCAN": -26.9, "PBEsol": -25.8, "RPBE": -24.5, "spread": 2.4}, "400 °C": {"r²SCAN": -8.9, "PBEsol": -8.3, "RPBE": -7.6, "spread": 1.3}}, "host_settled_by_eV": {"r²SCAN": 0.17}, "in_r²SCAN": {"start's_distance_from_the_void_Å": 1.1, "at_the_start": {"neighbours": {"Ta": {"count": 5, "shortest_Å": 2.44, "mean_Å": 2.55}}, "charge_e": -1.12, "volume_Å³": 17.7, "moment_μB": 0.0, "atoms_near": "Ta -0.35 0.87 2.26; Ta 0.46 2.47 -0.12; Ta -1.92 -1.48 0.89; Ta 0.92 -2.34 -0.58; Ta -2.12 1.13 -1.08; C 1.96 -0.75 -1.60; C -0.80 -1.77 -1.80; C -1.22 -0.53 -2.30; C -1.47 2.30 0.82; C 2.44 -1.80 1.08; C 1.81 0.11 -2.68; C 2.41 2.12 0.91; C -0.65 -3.19 0.80; Ta 2.51 0.18 2.22; Ta 0.82 -2.38 2.23; C -2.18 0.07 2.64; Ta 2.99 1.27 -1.17; C -0.84 2.80 -1.98; C 0.85 -0.55 3.44"}, "host_atoms_displaced_over_1_Å_at_the_start": {"C": 5, "Ta": 1}, "rise_in_the_cell's_pressure_on_insertion_GPa": 2.02, "estimated_change_at_a_relaxed_volume_eV": {"solution_energy": -0.15, "barrier": -0.18}, "at_the_top": {"neighbours": {"Ta": {"count": 5, "shortest_Å": 2.35, "mean_Å": 2.62}}, "charge_e": -0.81, "volume_Å³": 17.5, "moment_μB": 0.0}, "moving_most_across_the_top": "the guest", "at_the_end": {"neighbours": {"Ta": {"count": 5, "shortest_Å": 2.33, "mean_Å": 2.53}}, "charge_e": -1.02, "volume_Å³": 17.8, "moment_μB": 0.0}, "jump_Å": 3.07, "neighbours_left_behind": 3, "other_atoms_that_moved_over_1_Å": ["C 1.9", "C 1.2", "Ta 1.1"], "band": [[0.0, 0.0], [0.2, 0.31], [0.3, 0.46], [0.8, 1.57], [1.7, 2.58], [2.8, 2.7], [3.1, 2.61]], "other_bands'_tops_eV": ["3.05 (unfinished)", "3.23 (unfinished)", "3.71 (unfinished)", "4.62 (unfinished)", "4.79 (unfinished)"], "proposed_paths_that_gave_no_band": 1, "moved_with_spin": false, "rise_in_the_cell's_pressure_from_start_to_top_GPa": 1.36}}], "run_times": ["a search for paths on the learned potential PET-MAD-S 1.6 (113 atoms): 3,285 s on 16 vCPUs (Intel Xeon).", "r²SCAN relaxations and elastic bands in our DFT code, for a guest in a void, 19 runs (113 atoms): 30 to 133 s each on one H100.", "searches for saddles and their ends with a learned potential, and not DFT, 10 runs (113 atoms): 26 to 111 s each on one shared H100.", "searches for lower electronic states, and single points in r²SCAN, PBEsol and RPBE, in our DFT code, 10 runs (112 to 113 atoms): 33 to 120 s each on one H100.", "a search for paths on the learned potential PET-MAD-S 1.6, 3 runs (113 atoms): 2,457 to 3,242 s each on 4 vCPUs (AMD EPYC).", "r²SCAN relaxation of an element's crystal in our DFT code (4 atoms): 27 s on 8 vCPUs (AMD EPYC).", "PBEsol relaxation of an element's crystal in our DFT code (4 atoms): 21 s on 8 vCPUs (AMD EPYC).", "RPBE relaxation of an element's crystal in our DFT code (4 atoms): 36 s on 8 vCPUs (AMD EPYC).", "searches for lower electronic states, and single points in r²SCAN, PBEsol and RPBE, in our DFT code, 2 runs (112 atoms): 33 to 38 s each on one H200."]}